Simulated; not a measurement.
{"formula": "BaP", "space_group": "P-62m", "property": "electronic permittivity and Born charges", "method": {"name": "HSE06 perturbation theory, with the ions held, on the structure from r²SCAN+rVV10", "program": "dft", "known_error": "In our tests of HSE06 on 19 crystals without moments, the electronic permittivity was typically 2% from the measured one, and at worst 35% too low."}, "notes": ["The indices and the reflectance, at normal incidence, hold well below the gap and above the vibrations, and the polarisability is by Clausius and Mossotti's relation. A single permittivity is a mean over directions, and the single index and the reflectance follow from the mean electronic permittivity. The principal indices are listed lowest first, and the birefringence is their spread.", "Tensors have x along a and y in the plane of a and b, and a Born tensor is that of the atom at its site's listed position, with a row for each direction of the field. An element's sites are numbered in the structure's order.", "The structure's stability wasn't tested in HSE06."], "caution": "Some of these results are doubtful; see the notes after them.", "structure": {"cell": {"a": 8.471, "c": 6.382}, "sites": [["Ba", "3f", 0.3006, 0, 0], ["Ba", "3g", 0.6375, 0, 0.5], ["P", "2e", 0, 0, 0.3252], ["P", "4h", "1/3", "2/3", 0.1799]], "relaxed_in": "r²SCAN+rVV10", "starting_structure": "a calculated one from the Open Quantum Materials Database"}, "values": {"electronic_permittivity": 6.65, "refractive_index": 2.58, "principal_refractive_indices": [2.463, 2.463, 2.799], "birefringence": 0.336, "reflectance_below_the_gap": 0.195, "electronic_polarisability_Å3_per_formula_unit": 10.3, "electronic_permittivity_tensor": [[6.06, 0, 0], [0, 6.06, 0], [0, 0, 7.83]], "born_charges_e": [{"site": "Ba1", "mean": 2.16, "tensor": [[2.25, 0, 0], [0, 2.19, 0], [0, 0, 2.05]]}, {"site": "Ba2", "mean": 2.45, "tensor": [[2.34, 0, 0], [0, 2.22, 0], [0, 0, 2.8]]}, {"site": "P1", "mean": -2.27, "tensor": [[-2.27, 0, 0], [0, -2.27, 0], [0, 0, -2.29]]}, {"site": "P2", "mean": -2.32, "tensor": [[-2.24, 0, 0], [0, -2.24, 0], [0, 0, -2.5]]}]}, "ground_state": {"method": "r²SCAN+rVV10", "program": "dft", "energy_above_hull_meV_per_atom": 3, "magnetic_order": "none"}, "notes_on_the_results": {"notes": ["Where the gap without exact exchange is narrow or closed, as it is here, HSE06's electronic permittivity can be far off.", "The remaining notes are on the crystal's structure and ground state.", "At its size, the gap in r²SCAN+rVV10 is typically 20 to 40% too narrow, by our tests, and can be under half the real one."]}, "run_times": {"this_property": ["HSE06 single point (12 atoms, 36 k-points): 22 s on 16 vCPUs (AMD EPYC).", "HSE06 DFPT permittivity and Born charges with their ground state (12 atoms, 36 k-points, 6×6×6 k-mesh for the field's response in a reduced basis, 288-point k-mesh for the sum of the electric susceptibility, 2×2×2 k-mesh for the exact exchange in that response): 25 min on 32 vCPUs (AMD EPYC).", "Together these used 13 vCPU-hours."]}}